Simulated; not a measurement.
{"formula": "CsH2AsO3S", "space_group": "Cm", "property": "effective masses", "method": {"name": "r²SCAN without spin–orbit coupling or phonons, as the bare bands' conductivity masses, averaged over each edge's carriers at 300 K", "program": "The DFT code and BoltzTraP2 26.3.1", "known_error": "We have no test on bands as narrow as its holes', whose masses depend strongly on the functional, and whose real carriers often hop as small polarons, while in our tests the electrons' masses of 12 semiconductors were 8% off HSE06's."}, "notes": ["A carrier's mass is the harmonic mean over directions.", "The distance to the next band is the least at one k-point, among the states within 0.1 eV of the edge.", "Coordinates of k are in the reciprocal axes of the conventional cell.", "The remaining notes are on the crystal's structure and ground state.", "The gap in r²SCAN is typically 20 to 30% too narrow, by our tests."], "values": {"electron_mass_mₑ": 0.6, "electron_masses_by_direction_mₑ": {"at 15° from c": 0.44, "along b": 0.7, "at 15° from the normal to the bc plane": 0.76}, "electron_density_of_states_mass_mₑ": 0.59, "effective_density_of_conduction_states_at_300_K_per_cm3": 1.1e+19, "conduction_bottom_at": "Γ", "distance_to_the_next_conduction_band_eV": 1.95, "hole_mass_mₑ": 8.1, "hole_masses_by_direction_mₑ": {"at 2° from a": 4.3, "along b": 9.6, "at 2° from the normal to the ab plane": 28}, "hole_density_of_states_mass_mₑ": 9.8, "effective_density_of_valence_states_at_300_K_per_cm3": 7.7e+20, "valence_top_at": "zone-boundary point k = (0, 0, 0.5)", "distance_to_the_next_valence_band_eV": 0.0}, "structure": {"cell": {"a": 6.894, "b": 6.721, "c": 6.454, "beta": 105.63}, "sites": [["Cs", "2a", 0, 0, 0], ["H", "4b", 0.164, 0.1971, 0.5882], ["As", "2a", 0.4942, 0, 0.5015], ["O", "2a", 0.2521, 0, 0.5048], ["O", "4b", 0.1064, 0.3025, 0.6658], ["S", "2a", 0.5532, 0, 0.2009]], "relaxed_in": "r²SCAN", "starting_structure": "a calculated one from the Alexandria database"}, "ground_state": {"method": "r²SCAN", "program": "dft", "energy_above_hull_meV_per_atom": 43, "magnetic_order": "none"}, "run_times": {"this_property": ["r²SCAN single point with band energies, 2 runs (8 atoms, 75 k-points): 12 s (bands at 109 k-points) and 19 s (bands at 173 k-points) on 4 vCPUs (Intel Xeon).", "r²SCAN single point with band energies, 3 runs (8 atoms, 75 k-points): from 11 s (bands at 320 k-points) to 21 s (bands at 285 k-points) on 16 vCPUs (Intel Xeon), summing to 44 s.", "BoltzTraP2, band interpolation and Boltzmann transport (8 atoms, 3 bands, 527 irreducible k-points): 8 s on 4 vCPUs (AMD EPYC).", "Together these used 14 vCPU-minutes."]}}